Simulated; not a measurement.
{"formula": "Hg2GeSiP4", "space_group": "I-4", "property": "spin–orbit splittings at the band edges", "method": {"name": "r²SCAN with spin–orbit coupling", "program": "dft", "known_error": "In our tests on 11 semiconductors with no atom heavier than tellurium, r²SCAN's split-off energies were typically 5% under the measured ones (in Carrier and Wei, arXiv:cond-mat/0403409), while its gaps are usually too narrow, and its spin splittings have had only one test against measurement (Sakano et al., arXiv:1205.3005)."}, "notes": ["The bands, and so the gap, were made self-consistent with spin–orbit coupling, with no atom moved."], "caution": "The crystal's structure or ground state is in some doubt; see the notes after the results.", "values": {"r²SCAN_gap_without_the_coupling_eV": 0.99, "r²SCAN_gap_with_the_coupling_eV": 0.98, "valence_top_at": "Γ", "conduction_bottom_at": "Γ", "valence_spin_splitting_meV": 2, "valence_spin_splitting_coefficient_α_eV_Å": 0.11, "conduction_spin_splitting_meV": 0, "conduction_spin_splitting_coefficient_α_eV_Å": 0.14}, "structure": {"cell": {"a": 5.691, "c": 10.749}, "sites": [["Hg", "2a", 0, 0, 0], ["Hg", "2c", 0, 0.5, 0.25], ["Ge", "2b", 0, 0, 0.5], ["Si", "2d", 0, 0.5, 0.75], ["P", "8g", 0.2124, 0.2562, 0.628]], "relaxed_in": "r²SCAN", "starting_structure": "a calculated one from the Open Quantum Materials Database"}, "ground_state": {"method": "r²SCAN", "program": "dft", "energy_above_hull_meV_per_atom": 4, "magnetic_order": "none"}, "notes_on_the_results": {"notes": ["Without the coupling, the valence edge at Γ has three levels within 244 meV. With it, the second pair of levels there lies 217 meV lower than the first, and the third 302 meV lower. The closest fit to one threefold level has a split-off energy of 113 meV. That doesn't count as a value, since unrelated levels can fit an energy so far under their spread by chance.", "Without the coupling, the conduction edge isn't a threefold level that lies clear of the other bands, so it gets no split-off energy.", "Spins at the valence edge: the band's two branches lie 1.8 meV apart. The edge lies 0.008 Å⁻¹ from Γ, where time reversal makes them meet, and under 1 meV higher than the band there. Near Γ they part by 2αk, with a linear coefficient α of 0.11 eV Å across [0 0 1] and next to nothing along it. The spins turn the opposite way to k as k goes round the point, in Dresselhaus's pattern. Their component along any one axis makes up at most 50% of their squared length, with each direction of k weighted by its splitting squared.", "Spins at the conduction edge: the band's two branches lie within 1 meV of each other. Near Γ they part by 2αk, with a linear coefficient α of 0.14 eV Å across [0 0 1] and next to nothing along it. The spins turn the opposite way to k as k goes round the point, in Dresselhaus's pattern. Their component along any one axis makes up at most 50% of their squared length, with each direction of k weighted by its splitting squared.", "The remaining notes are on the crystal's structure and ground state.", "Without spin–orbit coupling, a narrow gap in r²SCAN of a compound of Sb, Te, Hg or Tl can be too wide as well as too narrow."]}, "run_times": {"this_property": ["r²SCAN+SOC single point with band energies (8 atoms, 5×5×5 k-mesh, with a search for the band edges): 50 s on 16 vCPUs (AMD EPYC)."]}}